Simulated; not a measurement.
{"formula": "Os3Be17", "space_group": "Im-3", "property": "plasma frequency and Fermi velocity", "method": {"name": "r²SCAN", "program": "The DFT code and BoltzTraP2 26.3.1", "known_error": "In our tests on 28 metals, its plasma frequencies missed the measured ones by 13% in the median and were mostly too high, most of all in the magnets Fe and FeSn, at 1.7 and 2.6 times the measured."}, "notes": ["BoltzTraP2 interpolated the bands from 148 irreducible k-points. The sums over the Fermi surface are at 300 K, without spin–orbit coupling. The plasma frequency is Drude's, unscreened. All electrons are taken to have one mean free path λ, which isn't calculated. Correlations that make electrons heavier are left out."], "structure": {"cell": {"a": 11.313}, "sites": [["Os", "24g", 0, 0.1881, 0.3012], ["Be", "12d", 0.4031, 0, 0], ["Be", "12e", 0.1976, 0, 0.5], ["Be", "16f", 0.1633, 0.1633, 0.1633], ["Be", "24g", 0, 0.2343, 0.0933], ["Be", "24g", 0, 0.4042, 0.3507], ["Be", "48h", 0.1144, 0.3409, 0.2016]], "relaxed_in": "r²SCAN", "starting_structure": "a calculated one from the Materials Project"}, "values": {"plasma_frequency_eV": 1.81, "rms_fermi_velocity_1e5_m_per_s": 2.95, "resistivity_times_mean_free_path_1e-16_ohm_m2": 46.1}, "ground_state": {"method": "r²SCAN", "program": "dft", "energy_above_hull_meV_per_atom": 0, "magnetic_order": "none"}, "notes_on_the_results": {"notes": ["On their own k-mesh, these sums have 0.13 states per eV and atom at the Fermi level."]}, "run_times": {"this_property": ["r²SCAN single point with band energies, 7 runs (80 atoms, 4×4×4 k-mesh): from 13 s (bands at 11 k-points) to 2.1 min (bands at 320 k-points) on 16 vCPUs (AMD EPYC), summing to 8.3 min.", "BoltzTraP2, band interpolation and Boltzmann transport, 4 runs (80 atoms): from 3 s (8 bands, 11 irreducible k-points) to 3 s (9 bands, 148 irreducible k-points) on 4 vCPUs (AMD EPYC), summing to 12 s.", "Together these used 2.2 vCPU-hours."]}}